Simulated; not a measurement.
{"series": "The resistance that guests add to the (211) twin boundary of CuAl2 (θ phase)", "what_changes": "the guest", "about": "These values are gathered from the members' own records, and the series may have further members that aren't given here. A pair of members is compared in the methods that have both. The methods disagree on it if two put it in opposite orders, each by more than any stated margin, and it's otherwise too close to tell if one is within that margin. Signs are counted likewise. A percentage is null where the mean size is within the margin. Agreement between methods doesn't show that they're right.", "quantities": [{"quantity": "the added specific resistance at 1.36 guests per nm², in fΩ m²", "methods_and_checks": [{"for": ["Ag in place of Al", "Ag in place of Cu", "Al in place of Cu", "B as an interstitial", "C as an interstitial", "Cl in place of Al", "Cl in place of Cu", "Co in place of Cu", "Cu in place of Al", "F as an interstitial", "H as an interstitial", "Mg in place of Al", "Mg in place of Cu", "Mo in place of Al", "Mo in place of Cu", "N as an interstitial", "Ni in place of Al", "Ni in place of Cu", "O as an interstitial", "P in place of Al", "P in place of Cu", "Ru in place of Al", "Ru in place of Cu", "S in place of Al", "S in place of Cu", "Si in place of Al", "Si in place of Cu", "Sn in place of Al", "Sn in place of Cu", "Ta in place of Al", "Ta in place of Cu", "Ti in place of Al", "Ti in place of Cu", "W in place of Al", "W in place of Cu", "Zn in place of Al", "Zn in place of Cu"], "about": "Landauer transmission from plane-wave DFT, in r²SCAN, PBEsol and LAK (the meta-GGA of Lebeda, Aschebrock and Kümmel), across one flat, ordered boundary that r²SCAN relaxed from potentials' proposals. The resistance leaves out the perfect crystals' ballistic one. We found no usable measurement of what a known amount of an impurity adds to a boundary's resistance. On elemental metals' clean boundaries this method missed its lab check, as in earlier studies, since real polycrystals resisted up to several times as much. The guests are an ordered array, relaxed from the lowest site that a dilute search found."}, {"for": ["Co in place of Al", "Mn in place of Al", "Mn in place of Cu"], "about": "The resistance leaves out the perfect crystals' ballistic one. We found no usable measurement of what a known amount of an impurity adds to a boundary's resistance. On elemental metals' clean boundaries this method missed its lab check, as in earlier studies, since real polycrystals resisted up to several times as much. The guests are an ordered array, relaxed from the lowest site that a dilute search found."}], "members": [{"member": "Ag in place of Al", "note": "The clean boundary has 0.914 fΩ m² in r²SCAN. Its disturbed atoms lie in separate layers, or spread over more than 9 Å, so it may include a fault beside the named boundary, and its values are those of the whole. In r²SCAN and PBEsol and LAK this cell or the clean one lacks the second, refined self-consistent run, so their difference is less sure.", "r²SCAN": 0.119, "PBEsol": 0.124, "LAK": 0.117}, {"member": "Ag in place of Cu", "note": "The clean boundary has 0.914 fΩ m² in r²SCAN. Its disturbed atoms lie in separate layers, or spread over more than 9 Å, so it may include a fault beside the named boundary, and its values are those of the whole. In r²SCAN and PBEsol and LAK this cell or the clean one lacks the second, refined self-consistent run, so their difference is less sure.", "r²SCAN": -0.003, "PBEsol": 0.004, "LAK": -0.005}, {"member": "Al in place of Cu", "note": "The clean boundary has 0.914 fΩ m² in r²SCAN. Its disturbed atoms lie in separate layers, or spread over more than 9 Å, so it may include a fault beside the named boundary, and its values are those of the whole. In r²SCAN and PBEsol and LAK this cell or the clean one lacks the second, refined self-consistent run, so their difference is less sure.", "r²SCAN": 0.022, "PBEsol": 0.027, "LAK": 0.022}, {"member": "B as an interstitial", "note": "The clean boundary has 0.914 fΩ m² in r²SCAN. Its disturbed atoms lie in separate layers, or spread over more than 9 Å, so it may include a fault beside the named boundary, and its values are those of the whole. In r²SCAN and PBEsol and LAK this cell or the clean one lacks the second, refined self-consistent run, so their difference is less sure.", "r²SCAN": 0.071, "PBEsol": 0.07, "LAK": 0.068}, {"member": "C as an interstitial", "note": "The clean boundary has 0.914 fΩ m² in r²SCAN. Its disturbed atoms lie in separate layers, or spread over more than 9 Å, so it may include a fault beside the named boundary, and its values are those of the whole. In r²SCAN and PBEsol and LAK this cell or the clean one lacks the second, refined self-consistent run, so their difference is less sure.", "r²SCAN": 0.109, "PBEsol": 0.1, "LAK": 0.108}, {"member": "Cl in place of Al", "note": "The clean boundary has 0.914 fΩ m² in r²SCAN. Its disturbed atoms lie in separate layers, or spread over more than 9 Å, so it may include a fault beside the named boundary, and its values are those of the whole. In r²SCAN and PBEsol and LAK this cell or the clean one lacks the second, refined self-consistent run, so their difference is less sure.", "r²SCAN": 0.077, "PBEsol": 0.063, "LAK": 0.076}, {"member": "Cl in place of Cu", "note": "The clean boundary has 0.914 fΩ m² in r²SCAN. Its disturbed atoms lie in separate layers, or spread over more than 9 Å, so it may include a fault beside the named boundary, and its values are those of the whole. In r²SCAN and PBEsol and LAK this cell or the clean one lacks the second, refined self-consistent run, so their difference is less sure.", "r²SCAN": 0.216, "PBEsol": 0.18, "LAK": 0.229}, {"member": "Co in place of Al", "r²SCAN": 0.159, "PBEsol": 0.179, "LDA": 0.176}, {"member": "Co in place of Cu", "note": "The clean boundary has 0.914 fΩ m² in r²SCAN. Its disturbed atoms lie in separate layers, or spread over more than 9 Å, so it may include a fault beside the named boundary, and its values are those of the whole. In r²SCAN and PBEsol and LAK this cell or the clean one lacks the second, refined self-consistent run, so their difference is less sure.", "r²SCAN": 0.041, "PBEsol": 0.04, "LAK": 0.039}, {"member": "Cu in place of Al", "note": "The clean boundary has 0.914 fΩ m² in r²SCAN. Its disturbed atoms lie in separate layers, or spread over more than 9 Å, so it may include a fault beside the named boundary, and its values are those of the whole. In r²SCAN and PBEsol and LAK this cell or the clean one lacks the second, refined self-consistent run, so their difference is less sure.", "r²SCAN": 0.083, "PBEsol": 0.084, "LAK": 0.084}, {"member": "F as an interstitial", "note": "The clean boundary has 0.914 fΩ m² in r²SCAN. Its disturbed atoms lie in separate layers, or spread over more than 9 Å, so it may include a fault beside the named boundary, and its values are those of the whole. In r²SCAN and PBEsol and LAK this cell or the clean one lacks the second, refined self-consistent run, so their difference is less sure.", "r²SCAN": 0.048, "PBEsol": 0.049, "LAK": 0.046}, {"member": "H as an interstitial", "note": "The clean boundary has 0.914 fΩ m² in r²SCAN. Its disturbed atoms lie in separate layers, or spread over more than 9 Å, so it may include a fault beside the named boundary, and its values are those of the whole. In r²SCAN and PBEsol and LAK this cell or the clean one lacks the second, refined self-consistent run, so their difference is less sure.", "r²SCAN": 0.041, "PBEsol": 0.045, "LAK": 0.037}, {"member": "Mg in place of Al", "note": "The clean boundary has 0.914 fΩ m² in r²SCAN. Its disturbed atoms lie in separate layers, or spread over more than 9 Å, so it may include a fault beside the named boundary, and its values are those of the whole. In r²SCAN and PBEsol and LAK this cell or the clean one lacks the second, refined self-consistent run, so their difference is less sure.", "r²SCAN": 0.055, "PBEsol": 0.05, "LAK": 0.057}, {"member": "Mg in place of Cu", "note": "The clean boundary has 0.914 fΩ m² in r²SCAN. Its disturbed atoms lie in separate layers, or spread over more than 9 Å, so it may include a fault beside the named boundary, and its values are those of the whole. The dilute search set a lower form aside, since the host changed in it or the guest left. In r²SCAN and PBEsol and LAK this cell or the clean one lacks the second, refined self-consistent run, so their difference is less sure.", "r²SCAN": 0.021, "PBEsol": 0.023, "LAK": 0.021}, {"member": "Mn in place of Al", "r²SCAN": 0.11, "PBEsol": 0.127, "LDA": 0.13}, {"member": "Mn in place of Cu", "r²SCAN": 0.083, "PBEsol": 0.124, "LDA": 0.134}, {"member": "Mo in place of Al", "note": "The clean boundary has 0.914 fΩ m² in r²SCAN. Its disturbed atoms lie in separate layers, or spread over more than 9 Å, so it may include a fault beside the named boundary, and its values are those of the whole. In r²SCAN and PBEsol and LAK this cell or the clean one lacks the second, refined self-consistent run, so their difference is less sure.", "r²SCAN": 0.115, "PBEsol": 0.108, "LAK": 0.106}, {"member": "Mo in place of Cu", "note": "The clean boundary has 0.914 fΩ m² in r²SCAN. Its disturbed atoms lie in separate layers, or spread over more than 9 Å, so it may include a fault beside the named boundary, and its values are those of the whole. In r²SCAN and PBEsol and LAK this cell or the clean one lacks the second, refined self-consistent run, so their difference is less sure.", "r²SCAN": 0.138, "PBEsol": 0.136, "LAK": 0.131}, {"member": "N as an interstitial", "note": "The clean boundary has 0.914 fΩ m² in r²SCAN. Its disturbed atoms lie in separate layers, or spread over more than 9 Å, so it may include a fault beside the named boundary, and its values are those of the whole. In r²SCAN and PBEsol and LAK this cell or the clean one lacks the second, refined self-consistent run, so their difference is less sure.", "r²SCAN": 0.054, "PBEsol": 0.054, "LAK": 0.052}, {"member": "Ni in place of Al", "note": "The clean boundary has 0.914 fΩ m² in r²SCAN. Its disturbed atoms lie in separate layers, or spread over more than 9 Å, so it may include a fault beside the named boundary, and its values are those of the whole. In r²SCAN and PBEsol and LAK this cell or the clean one lacks the second, refined self-consistent run, so their difference is less sure.", "r²SCAN": 0.044, "PBEsol": 0.045, "LAK": 0.044}, {"member": "Ni in place of Cu", "note": "The clean boundary has 0.914 fΩ m² in r²SCAN. Its disturbed atoms lie in separate layers, or spread over more than 9 Å, so it may include a fault beside the named boundary, and its values are those of the whole. In r²SCAN and PBEsol and LAK this cell or the clean one lacks the second, refined self-consistent run, so their difference is less sure.", "r²SCAN": 0.01, "PBEsol": 0.01, "LAK": 0.01}, {"member": "O as an interstitial", "note": "The clean boundary has 0.914 fΩ m² in r²SCAN. Its disturbed atoms lie in separate layers, or spread over more than 9 Å, so it may include a fault beside the named boundary, and its values are those of the whole. In r²SCAN and PBEsol and LAK this cell or the clean one lacks the second, refined self-consistent run, so their difference is less sure.", "r²SCAN": 0.051, "PBEsol": 0.055, "LAK": 0.049}, {"member": "P in place of Al", "note": "The clean boundary has 0.914 fΩ m² in r²SCAN. Its disturbed atoms lie in separate layers, or spread over more than 9 Å, so it may include a fault beside the named boundary, and its values are those of the whole. In r²SCAN and PBEsol and LAK this cell or the clean one lacks the second, refined self-consistent run, so their difference is less sure.", "r²SCAN": 0.133, "PBEsol": 0.124, "LAK": 0.134}, {"member": "P in place of Cu", "note": "The clean boundary has 0.914 fΩ m² in r²SCAN. Its disturbed atoms lie in separate layers, or spread over more than 9 Å, so it may include a fault beside the named boundary, and its values are those of the whole. In r²SCAN and PBEsol and LAK this cell or the clean one lacks the second, refined self-consistent run, so their difference is less sure.", "r²SCAN": 0.056, "PBEsol": 0.056, "LAK": 0.06}, {"member": "Ru in place of Al", "note": "The clean boundary has 0.914 fΩ m² in r²SCAN. Its disturbed atoms lie in separate layers, or spread over more than 9 Å, so it may include a fault beside the named boundary, and its values are those of the whole. In r²SCAN and PBEsol and LAK this cell or the clean one lacks the second, refined self-consistent run, so their difference is less sure.", "r²SCAN": 0.164, "PBEsol": 0.166, "LAK": 0.157}, {"member": "Ru in place of Cu", "note": "The clean boundary has 0.914 fΩ m² in r²SCAN. Its disturbed atoms lie in separate layers, or spread over more than 9 Å, so it may include a fault beside the named boundary, and its values are those of the whole. In r²SCAN and PBEsol and LAK this cell or the clean one lacks the second, refined self-consistent run, so their difference is less sure.", "r²SCAN": 0.095, "PBEsol": 0.096, "LAK": 0.091}, {"member": "S in place of Al", "note": "The clean boundary has 0.914 fΩ m² in r²SCAN. Its disturbed atoms lie in separate layers, or spread over more than 9 Å, so it may include a fault beside the named boundary, and its values are those of the whole. In r²SCAN and PBEsol and LAK this cell or the clean one lacks the second, refined self-consistent run, so their difference is less sure.", "r²SCAN": 0.151, "PBEsol": 0.138, "LAK": 0.154}, {"member": "S in place of Cu", "note": "The clean boundary has 0.914 fΩ m² in r²SCAN. Its disturbed atoms lie in separate layers, or spread over more than 9 Å, so it may include a fault beside the named boundary, and its values are those of the whole. In r²SCAN and PBEsol and LAK this cell or the clean one lacks the second, refined self-consistent run, so their difference is less sure.", "r²SCAN": 0.192, "PBEsol": 0.167, "LAK": 0.201}, {"member": "Si in place of Al", "note": "The clean boundary has 0.914 fΩ m² in r²SCAN. Its disturbed atoms lie in separate layers, or spread over more than 9 Å, so it may include a fault beside the named boundary, and its values are those of the whole. In r²SCAN and PBEsol and LAK this cell or the clean one lacks the second, refined self-consistent run, so their difference is less sure.", "r²SCAN": 0.028, "PBEsol": 0.029, "LAK": 0.029}, {"member": "Si in place of Cu", "note": "The clean boundary has 0.914 fΩ m² in r²SCAN. Its disturbed atoms lie in separate layers, or spread over more than 9 Å, so it may include a fault beside the named boundary, and its values are those of the whole. In r²SCAN and PBEsol and LAK this cell or the clean one lacks the second, refined self-consistent run, so their difference is less sure.", "r²SCAN": 0.043, "PBEsol": 0.048, "LAK": 0.044}, {"member": "Sn in place of Al", "note": "The clean boundary has 0.914 fΩ m² in r²SCAN. Its disturbed atoms lie in separate layers, or spread over more than 9 Å, so it may include a fault beside the named boundary, and its values are those of the whole. In r²SCAN and PBEsol and LAK this cell or the clean one lacks the second, refined self-consistent run, so their difference is less sure.", "r²SCAN": 0.004, "PBEsol": 0.005, "LAK": 0.003}, {"member": "Sn in place of Cu", "note": "The clean boundary has 0.914 fΩ m² in r²SCAN. Its disturbed atoms lie in separate layers, or spread over more than 9 Å, so it may include a fault beside the named boundary, and its values are those of the whole. The dilute search set a lower form aside, since the host changed in it or the guest left. In r²SCAN and PBEsol and LAK this cell or the clean one lacks the second, refined self-consistent run, so their difference is less sure.", "r²SCAN": 0.028, "PBEsol": 0.026, "LAK": 0.028}, {"member": "Ta in place of Al", "note": "The clean boundary has 0.914 fΩ m² in r²SCAN. Its disturbed atoms lie in separate layers, or spread over more than 9 Å, so it may include a fault beside the named boundary, and its values are those of the whole. In r²SCAN and PBEsol and LAK this cell or the clean one lacks the second, refined self-consistent run, so their difference is less sure.", "r²SCAN": 0.128, "PBEsol": 0.12, "LAK": 0.12}, {"member": "Ta in place of Cu", "note": "The clean boundary has 0.914 fΩ m² in r²SCAN. Its disturbed atoms lie in separate layers, or spread over more than 9 Å, so it may include a fault beside the named boundary, and its values are those of the whole. The dilute search set a lower form aside, since the host changed in it or the guest left. In r²SCAN and PBEsol and LAK this cell or the clean one lacks the second, refined self-consistent run, so their difference is less sure.", "r²SCAN": 0.174, "PBEsol": 0.17, "LAK": 0.167}, {"member": "Ti in place of Al", "note": "The clean boundary has 0.914 fΩ m² in r²SCAN. Its disturbed atoms lie in separate layers, or spread over more than 9 Å, so it may include a fault beside the named boundary, and its values are those of the whole. In r²SCAN and PBEsol and LAK this cell or the clean one lacks the second, refined self-consistent run, so their difference is less sure.", "r²SCAN": 0.134, "PBEsol": 0.125, "LAK": 0.127}, {"member": "Ti in place of Cu", "note": "The clean boundary has 0.914 fΩ m² in r²SCAN. Its disturbed atoms lie in separate layers, or spread over more than 9 Å, so it may include a fault beside the named boundary, and its values are those of the whole. The dilute search set a lower form aside, since the host changed in it or the guest left. In r²SCAN and PBEsol and LAK this cell or the clean one lacks the second, refined self-consistent run, so their difference is less sure.", "r²SCAN": 0.14, "PBEsol": 0.143, "LAK": 0.13}, {"member": "W in place of Al", "note": "The clean boundary has 0.914 fΩ m² in r²SCAN. Its disturbed atoms lie in separate layers, or spread over more than 9 Å, so it may include a fault beside the named boundary, and its values are those of the whole. In r²SCAN and PBEsol and LAK this cell or the clean one lacks the second, refined self-consistent run, so their difference is less sure.", "r²SCAN": 0.109, "PBEsol": 0.102, "LAK": 0.099}, {"member": "W in place of Cu", "note": "The clean boundary has 0.914 fΩ m² in r²SCAN. Its disturbed atoms lie in separate layers, or spread over more than 9 Å, so it may include a fault beside the named boundary, and its values are those of the whole. In r²SCAN and PBEsol and LAK this cell or the clean one lacks the second, refined self-consistent run, so their difference is less sure.", "r²SCAN": 0.14, "PBEsol": 0.138, "LAK": 0.134}, {"member": "Zn in place of Al", "note": "The clean boundary has 0.914 fΩ m² in r²SCAN. Its disturbed atoms lie in separate layers, or spread over more than 9 Å, so it may include a fault beside the named boundary, and its values are those of the whole. In r²SCAN and PBEsol and LAK this cell or the clean one lacks the second, refined self-consistent run, so their difference is less sure.", "r²SCAN": 0.035, "PBEsol": 0.037, "LAK": 0.036}, {"member": "Zn in place of Cu", "note": "The clean boundary has 0.914 fΩ m² in r²SCAN. Its disturbed atoms lie in separate layers, or spread over more than 9 Å, so it may include a fault beside the named boundary, and its values are those of the whole. In r²SCAN and PBEsol and LAK this cell or the clean one lacks the second, refined self-consistent run, so their difference is less sure.", "r²SCAN": 0.007, "PBEsol": 0.012, "LAK": 0.007}], "agreement": {"margin": 0.027, "PBEsol against r²SCAN": {"on_each_member's_sign": {"agree": 33, "disagree": 0, "too_close_to_tell": 7}, "on_each_pair's_order": {"agree": 539, "disagree": 0, "too_close_to_tell": 241}, "mean_difference": -0.00065, "mean_absolute_difference_as_percent_of_the_mean_size": 8.2, "mean_absolute_difference_in_changes_between_members_as_percent_of_their_mean_size": 17.2}, "LAK against r²SCAN": {"on_each_member's_sign": {"agree": 31, "disagree": 0, "too_close_to_tell": 6}, "on_each_pair's_order": {"agree": 478, "disagree": 0, "too_close_to_tell": 188}, "mean_difference": -0.00165, "mean_absolute_difference_as_percent_of_the_mean_size": 4.3, "mean_absolute_difference_in_changes_between_members_as_percent_of_their_mean_size": 7.8}, "LDA against r²SCAN": {"on_each_member's_sign": {"agree": 3, "disagree": 0}, "on_each_pair's_order": {"agree": 2, "disagree": 0, "too_close_to_tell": 1}, "mean_difference": 0.0293, "mean_absolute_difference_as_percent_of_the_mean_size": 25.0, "mean_absolute_difference_in_changes_between_members_as_percent_of_their_mean_size": 44.7}}}, {"quantity": "the added specific resistance at 2.71 guests per nm², in fΩ m²", "methods_and_checks": [{"for": ["Ag in place of Al", "Ag in place of Cu", "Al in place of Cu", "B as an interstitial", "C as an interstitial", "Cl in place of Al", "Cl in place of Cu", "Co in place of Cu", "Cu in place of Al", "F as an interstitial", "H as an interstitial", "Mg in place of Al", "Mg in place of Cu", "Mo in place of Al", "Mo in place of Cu", "N as an interstitial", "Ni in place of Al", "Ni in place of Cu", "O as an interstitial", "P in place of Al", "P in place of Cu", "Ru in place of Al", "Ru in place of Cu", "S in place of Al", "S in place of Cu", "Si in place of Al", "Si in place of Cu", "Sn in place of Al", "Sn in place of Cu", "Ta in place of Al", "Ta in place of Cu", "Ti in place of Al", "Ti in place of Cu", "W in place of Al", "W in place of Cu", "Zn in place of Al", "Zn in place of Cu"], "about": "Landauer transmission from plane-wave DFT, in r²SCAN, PBEsol and LAK (the meta-GGA of Lebeda, Aschebrock and Kümmel), across one flat, ordered boundary that r²SCAN relaxed from potentials' proposals. The resistance leaves out the perfect crystals' ballistic one. We found no usable measurement of what a known amount of an impurity adds to a boundary's resistance. On elemental metals' clean boundaries this method missed its lab check, as in earlier studies, since real polycrystals resisted up to several times as much. The guests are an ordered array, relaxed from the lowest site that a dilute search found."}, {"for": ["Co in place of Al", "Mn in place of Al", "Mn in place of Cu"], "about": "The resistance leaves out the perfect crystals' ballistic one. We found no usable measurement of what a known amount of an impurity adds to a boundary's resistance. On elemental metals' clean boundaries this method missed its lab check, as in earlier studies, since real polycrystals resisted up to several times as much. The guests are an ordered array, relaxed from the lowest site that a dilute search found."}], "members": [{"member": "Ag in place of Al", "note": "The clean boundary has 0.914 fΩ m² in r²SCAN. Its disturbed atoms lie in separate layers, or spread over more than 9 Å, so it may include a fault beside the named boundary, and its values are those of the whole. In r²SCAN and PBEsol and LAK this cell or the clean one lacks the second, refined self-consistent run, so their difference is less sure.", "r²SCAN": 0.277, "PBEsol": 0.283, "LAK": 0.272}, {"member": "Ag in place of Cu", "note": "The clean boundary has 0.914 fΩ m² in r²SCAN. Its disturbed atoms lie in separate layers, or spread over more than 9 Å, so it may include a fault beside the named boundary, and its values are those of the whole. In r²SCAN and PBEsol and LAK this cell or the clean one lacks the second, refined self-consistent run, so their difference is less sure.", "r²SCAN": 0.018, "PBEsol": 0.029, "LAK": 0.015}, {"member": "Al in place of Cu", "note": "The clean boundary has 0.914 fΩ m² in r²SCAN. Its disturbed atoms lie in separate layers, or spread over more than 9 Å, so it may include a fault beside the named boundary, and its values are those of the whole. In r²SCAN and PBEsol and LAK this cell or the clean one lacks the second, refined self-consistent run, so their difference is less sure.", "r²SCAN": 0.053, "PBEsol": 0.056, "LAK": 0.057}, {"member": "B as an interstitial", "note": "The clean boundary has 0.914 fΩ m² in r²SCAN. Its disturbed atoms lie in separate layers, or spread over more than 9 Å, so it may include a fault beside the named boundary, and its values are those of the whole. From its start at the searched site the grains slid by 0.5 Å, and neighbours' distances changed by up to 0.4 Å. So the boundary has changed its form, and the added resistance includes that. In r²SCAN and PBEsol and LAK this cell or the clean one lacks the second, refined self-consistent run, so their difference is less sure.", "r²SCAN": 0.194, "PBEsol": 0.186, "LAK": 0.193}, {"member": "C as an interstitial", "note": "The clean boundary has 0.914 fΩ m² in r²SCAN. Its disturbed atoms lie in separate layers, or spread over more than 9 Å, so it may include a fault beside the named boundary, and its values are those of the whole. From its start at the searched site the grains slid by 0.5 Å, and neighbours' distances changed by up to 0.4 Å. So the boundary has changed its form, and the added resistance includes that. In r²SCAN and PBEsol and LAK this cell or the clean one lacks the second, refined self-consistent run, so their difference is less sure.", "r²SCAN": 0.203, "PBEsol": 0.174, "LAK": 0.207}, {"member": "Cl in place of Al", "note": "The clean boundary has 0.914 fΩ m² in r²SCAN. Its disturbed atoms lie in separate layers, or spread over more than 9 Å, so it may include a fault beside the named boundary, and its values are those of the whole. From its start at the searched site the grains slid by 0.4 Å, and neighbours' distances changed by up to 0.5 Å. So the boundary has changed its form, and the added resistance includes that. In r²SCAN and PBEsol and LAK this cell or the clean one lacks the second, refined self-consistent run, so their difference is less sure.", "r²SCAN": 0.165, "PBEsol": 0.149, "LAK": 0.172}, {"member": "Cl in place of Cu", "note": "The clean boundary has 0.914 fΩ m² in r²SCAN. Its disturbed atoms lie in separate layers, or spread over more than 9 Å, so it may include a fault beside the named boundary, and its values are those of the whole. From its start at the searched site the grains slid by 0.2 Å, and neighbours' distances changed by up to 1.5 Å. So the boundary has changed its form, and the added resistance includes that. In r²SCAN and PBEsol and LAK this cell or the clean one lacks the second, refined self-consistent run, so their difference is less sure.", "r²SCAN": 0.161, "PBEsol": 0.119, "LAK": 0.178}, {"member": "Co in place of Al", "r²SCAN": 0.408, "PBEsol": 0.443, "LDA": 0.438}, {"member": "Co in place of Cu", "note": "The clean boundary has 0.914 fΩ m² in r²SCAN. Its disturbed atoms lie in separate layers, or spread over more than 9 Å, so it may include a fault beside the named boundary, and its values are those of the whole. In r²SCAN and PBEsol and LAK this cell or the clean one lacks the second, refined self-consistent run, so their difference is less sure.", "r²SCAN": 0.113, "PBEsol": 0.107, "LAK": 0.111}, {"member": "Cu in place of Al", "note": "The clean boundary has 0.914 fΩ m² in r²SCAN. Its disturbed atoms lie in separate layers, or spread over more than 9 Å, so it may include a fault beside the named boundary, and its values are those of the whole. In r²SCAN and PBEsol and LAK this cell or the clean one lacks the second, refined self-consistent run, so their difference is less sure.", "r²SCAN": 0.178, "PBEsol": 0.181, "LAK": 0.179}, {"member": "F as an interstitial", "note": "The clean boundary has 0.914 fΩ m² in r²SCAN. Its disturbed atoms lie in separate layers, or spread over more than 9 Å, so it may include a fault beside the named boundary, and its values are those of the whole. In r²SCAN and PBEsol and LAK this cell or the clean one lacks the second, refined self-consistent run, so their difference is less sure.", "r²SCAN": 0.09, "PBEsol": 0.082, "LAK": 0.091}, {"member": "H as an interstitial", "note": "The clean boundary has 0.914 fΩ m² in r²SCAN. Its disturbed atoms lie in separate layers, or spread over more than 9 Å, so it may include a fault beside the named boundary, and its values are those of the whole. In r²SCAN and PBEsol and LAK this cell or the clean one lacks the second, refined self-consistent run, so their difference is less sure.", "r²SCAN": 0.088, "PBEsol": 0.087, "LAK": 0.083}, {"member": "Mg in place of Al", "note": "The clean boundary has 0.914 fΩ m² in r²SCAN. Its disturbed atoms lie in separate layers, or spread over more than 9 Å, so it may include a fault beside the named boundary, and its values are those of the whole. In r²SCAN and PBEsol and LAK this cell or the clean one lacks the second, refined self-consistent run, so their difference is less sure.", "r²SCAN": 0.121, "PBEsol": 0.108, "LAK": 0.124}, {"member": "Mg in place of Cu", "note": "The clean boundary has 0.914 fΩ m² in r²SCAN. Its disturbed atoms lie in separate layers, or spread over more than 9 Å, so it may include a fault beside the named boundary, and its values are those of the whole. The dilute search set a lower form aside, since the host changed in it or the guest left. In r²SCAN and PBEsol and LAK this cell or the clean one lacks the second, refined self-consistent run, so their difference is less sure.", "r²SCAN": 0.066, "PBEsol": 0.062, "LAK": 0.067}, {"member": "Mn in place of Al", "r²SCAN": 0.208, "PBEsol": 0.239, "LDA": 0.247}, {"member": "Mn in place of Cu", "r²SCAN": 0.173, "PBEsol": 0.236, "LDA": 0.248}, {"member": "Mo in place of Al", "note": "The clean boundary has 0.914 fΩ m² in r²SCAN. Its disturbed atoms lie in separate layers, or spread over more than 9 Å, so it may include a fault beside the named boundary, and its values are those of the whole. In r²SCAN and PBEsol and LAK this cell or the clean one lacks the second, refined self-consistent run, so their difference is less sure.", "r²SCAN": 0.37, "PBEsol": 0.356, "LAK": 0.356}, {"member": "Mo in place of Cu", "note": "The clean boundary has 0.914 fΩ m² in r²SCAN. Its disturbed atoms lie in separate layers, or spread over more than 9 Å, so it may include a fault beside the named boundary, and its values are those of the whole. In r²SCAN and PBEsol and LAK this cell or the clean one lacks the second, refined self-consistent run, so their difference is less sure.", "r²SCAN": 0.277, "PBEsol": 0.251, "LAK": 0.275}, {"member": "N as an interstitial", "note": "The clean boundary has 0.914 fΩ m² in r²SCAN. Its disturbed atoms lie in separate layers, or spread over more than 9 Å, so it may include a fault beside the named boundary, and its values are those of the whole. In r²SCAN and PBEsol and LAK this cell or the clean one lacks the second, refined self-consistent run, so their difference is less sure.", "r²SCAN": 0.117, "PBEsol": 0.112, "LAK": 0.118}, {"member": "Ni in place of Al", "note": "The clean boundary has 0.914 fΩ m² in r²SCAN. Its disturbed atoms lie in separate layers, or spread over more than 9 Å, so it may include a fault beside the named boundary, and its values are those of the whole. In r²SCAN and PBEsol and LAK this cell or the clean one lacks the second, refined self-consistent run, so their difference is less sure.", "r²SCAN": 0.153, "PBEsol": 0.144, "LAK": 0.151}, {"member": "Ni in place of Cu", "note": "The clean boundary has 0.914 fΩ m² in r²SCAN. Its disturbed atoms lie in separate layers, or spread over more than 9 Å, so it may include a fault beside the named boundary, and its values are those of the whole. In r²SCAN and PBEsol and LAK this cell or the clean one lacks the second, refined self-consistent run, so their difference is less sure.", "r²SCAN": 0.029, "PBEsol": 0.025, "LAK": 0.027}, {"member": "O as an interstitial", "note": "The clean boundary has 0.914 fΩ m² in r²SCAN. Its disturbed atoms lie in separate layers, or spread over more than 9 Å, so it may include a fault beside the named boundary, and its values are those of the whole. In r²SCAN and PBEsol and LAK this cell or the clean one lacks the second, refined self-consistent run, so their difference is less sure.", "r²SCAN": 0.085, "PBEsol": 0.086, "LAK": 0.085}, {"member": "P in place of Al", "note": "The clean boundary has 0.914 fΩ m² in r²SCAN. Its disturbed atoms lie in separate layers, or spread over more than 9 Å, so it may include a fault beside the named boundary, and its values are those of the whole. In r²SCAN and PBEsol and LAK this cell or the clean one lacks the second, refined self-consistent run, so their difference is less sure.", "r²SCAN": 0.25, "PBEsol": 0.237, "LAK": 0.25}, {"member": "P in place of Cu", "note": "The clean boundary has 0.914 fΩ m² in r²SCAN. Its disturbed atoms lie in separate layers, or spread over more than 9 Å, so it may include a fault beside the named boundary, and its values are those of the whole. In r²SCAN and PBEsol and LAK this cell or the clean one lacks the second, refined self-consistent run, so their difference is less sure.", "r²SCAN": 0.104, "PBEsol": 0.09, "LAK": 0.111}, {"member": "Ru in place of Al", "note": "The clean boundary has 0.914 fΩ m² in r²SCAN. Its disturbed atoms lie in separate layers, or spread over more than 9 Å, so it may include a fault beside the named boundary, and its values are those of the whole. In r²SCAN and PBEsol and LAK this cell or the clean one lacks the second, refined self-consistent run, so their difference is less sure.", "r²SCAN": 0.467, "PBEsol": 0.464, "LAK": 0.459}, {"member": "Ru in place of Cu", "note": "The clean boundary has 0.914 fΩ m² in r²SCAN. Its disturbed atoms lie in separate layers, or spread over more than 9 Å, so it may include a fault beside the named boundary, and its values are those of the whole. In r²SCAN and PBEsol and LAK this cell or the clean one lacks the second, refined self-consistent run, so their difference is less sure.", "r²SCAN": 0.199, "PBEsol": 0.193, "LAK": 0.192}, {"member": "S in place of Al", "note": "The clean boundary has 0.914 fΩ m² in r²SCAN. Its disturbed atoms lie in separate layers, or spread over more than 9 Å, so it may include a fault beside the named boundary, and its values are those of the whole. In r²SCAN and PBEsol and LAK this cell or the clean one lacks the second, refined self-consistent run, so their difference is less sure.", "r²SCAN": 0.295, "PBEsol": 0.271, "LAK": 0.3}, {"member": "S in place of Cu", "note": "The clean boundary has 0.914 fΩ m² in r²SCAN. Its disturbed atoms lie in separate layers, or spread over more than 9 Å, so it may include a fault beside the named boundary, and its values are those of the whole. From its start at the searched site the grains slid by 0.3 Å, and neighbours' distances changed by up to 1.4 Å. So the boundary has changed its form, and the added resistance includes that. In r²SCAN and PBEsol and LAK this cell or the clean one lacks the second, refined self-consistent run, so their difference is less sure.", "r²SCAN": 0.351, "PBEsol": 0.293, "LAK": 0.369}, {"member": "Si in place of Al", "note": "The clean boundary has 0.914 fΩ m² in r²SCAN. Its disturbed atoms lie in separate layers, or spread over more than 9 Å, so it may include a fault beside the named boundary, and its values are those of the whole. In r²SCAN and PBEsol and LAK this cell or the clean one lacks the second, refined self-consistent run, so their difference is less sure.", "r²SCAN": 0.049, "PBEsol": 0.048, "LAK": 0.049}, {"member": "Si in place of Cu", "note": "The clean boundary has 0.914 fΩ m² in r²SCAN. Its disturbed atoms lie in separate layers, or spread over more than 9 Å, so it may include a fault beside the named boundary, and its values are those of the whole. In r²SCAN and PBEsol and LAK this cell or the clean one lacks the second, refined self-consistent run, so their difference is less sure.", "r²SCAN": 0.096, "PBEsol": 0.1, "LAK": 0.099}, {"member": "Sn in place of Al", "note": "The clean boundary has 0.914 fΩ m² in r²SCAN. Its disturbed atoms lie in separate layers, or spread over more than 9 Å, so it may include a fault beside the named boundary, and its values are those of the whole. In r²SCAN and PBEsol and LAK this cell or the clean one lacks the second, refined self-consistent run, so their difference is less sure.", "r²SCAN": 0.022, "PBEsol": 0.016, "LAK": 0.022}, {"member": "Sn in place of Cu", "note": "The clean boundary has 0.914 fΩ m² in r²SCAN. Its disturbed atoms lie in separate layers, or spread over more than 9 Å, so it may include a fault beside the named boundary, and its values are those of the whole. The dilute search set a lower form aside, since the host changed in it or the guest left. In r²SCAN and PBEsol and LAK this cell or the clean one lacks the second, refined self-consistent run, so their difference is less sure.", "r²SCAN": 0.148, "PBEsol": 0.124, "LAK": 0.157}, {"member": "Ta in place of Al", "note": "The clean boundary has 0.914 fΩ m² in r²SCAN. Its disturbed atoms lie in separate layers, or spread over more than 9 Å, so it may include a fault beside the named boundary, and its values are those of the whole. From its start at the searched site the grains slid by 0.5 Å, and neighbours' distances changed by up to 0.2 Å. So the boundary has changed its form, and the added resistance includes that. In r²SCAN and PBEsol and LAK this cell or the clean one lacks the second, refined self-consistent run, so their difference is less sure.", "r²SCAN": 0.317, "PBEsol": 0.291, "LAK": 0.298}, {"member": "Ta in place of Cu", "note": "The clean boundary has 0.914 fΩ m² in r²SCAN. Its disturbed atoms lie in separate layers, or spread over more than 9 Å, so it may include a fault beside the named boundary, and its values are those of the whole. The dilute search set a lower form aside, since the host changed in it or the guest left. From its start at the searched site the grains slid by 0.5 Å, and neighbours' distances changed by up to 0.3 Å. So the boundary has changed its form, and the added resistance includes that. In r²SCAN and PBEsol and LAK this cell or the clean one lacks the second, refined self-consistent run, so their difference is less sure.", "r²SCAN": 0.269, "PBEsol": 0.264, "LAK": 0.261}, {"member": "Ti in place of Al", "note": "The clean boundary has 0.914 fΩ m² in r²SCAN. Its disturbed atoms lie in separate layers, or spread over more than 9 Å, so it may include a fault beside the named boundary, and its values are those of the whole. From its start at the searched site the grains slid by 0.5 Å, and neighbours' distances changed by up to 0.2 Å. So the boundary has changed its form, and the added resistance includes that. In r²SCAN and PBEsol and LAK this cell or the clean one lacks the second, refined self-consistent run, so their difference is less sure.", "r²SCAN": 0.214, "PBEsol": 0.199, "LAK": 0.198}, {"member": "Ti in place of Cu", "note": "The clean boundary has 0.914 fΩ m² in r²SCAN. Its disturbed atoms lie in separate layers, or spread over more than 9 Å, so it may include a fault beside the named boundary, and its values are those of the whole. The dilute search set a lower form aside, since the host changed in it or the guest left. From its start at the searched site the grains slid by 0.4 Å, and neighbours' distances changed by up to 0.3 Å. So the boundary has changed its form, and the added resistance includes that. In r²SCAN and PBEsol and LAK this cell or the clean one lacks the second, refined self-consistent run, so their difference is less sure.", "r²SCAN": 0.229, "PBEsol": 0.244, "LAK": 0.209}, {"member": "W in place of Al", "note": "The clean boundary has 0.914 fΩ m² in r²SCAN. Its disturbed atoms lie in separate layers, or spread over more than 9 Å, so it may include a fault beside the named boundary, and its values are those of the whole. In r²SCAN and PBEsol and LAK this cell or the clean one lacks the second, refined self-consistent run, so their difference is less sure.", "r²SCAN": 0.347, "PBEsol": 0.327, "LAK": 0.334}, {"member": "W in place of Cu", "note": "The clean boundary has 0.914 fΩ m² in r²SCAN. Its disturbed atoms lie in separate layers, or spread over more than 9 Å, so it may include a fault beside the named boundary, and its values are those of the whole. In r²SCAN and PBEsol and LAK this cell or the clean one lacks the second, refined self-consistent run, so their difference is less sure.", "r²SCAN": 0.295, "PBEsol": 0.268, "LAK": 0.294}, {"member": "Zn in place of Al", "note": "The clean boundary has 0.914 fΩ m² in r²SCAN. Its disturbed atoms lie in separate layers, or spread over more than 9 Å, so it may include a fault beside the named boundary, and its values are those of the whole. In r²SCAN and PBEsol and LAK this cell or the clean one lacks the second, refined self-consistent run, so their difference is less sure.", "r²SCAN": 0.079, "PBEsol": 0.08, "LAK": 0.079}, {"member": "Zn in place of Cu", "note": "The clean boundary has 0.914 fΩ m² in r²SCAN. Its disturbed atoms lie in separate layers, or spread over more than 9 Å, so it may include a fault beside the named boundary, and its values are those of the whole. In r²SCAN and PBEsol and LAK this cell or the clean one lacks the second, refined self-consistent run, so their difference is less sure.", "r²SCAN": 0.018, "PBEsol": 0.022, "LAK": 0.018}], "agreement": {"margin": 0.027, "PBEsol against r²SCAN": {"on_each_member's_sign": {"agree": 36, "disagree": 0, "too_close_to_tell": 4}, "on_each_pair's_order": {"agree": 644, "disagree": 2, "too_close_to_tell": 134}, "mean_difference": -0.00625, "mean_absolute_difference_as_percent_of_the_mean_size": 8.3, "mean_absolute_difference_in_changes_between_members_as_percent_of_their_mean_size": 16.1}, "LAK against r²SCAN": {"on_each_member's_sign": {"agree": 33, "disagree": 0, "too_close_to_tell": 4}, "on_each_pair's_order": {"agree": 567, "disagree": 0, "too_close_to_tell": 99}, "mean_difference": -0.00127, "mean_absolute_difference_as_percent_of_the_mean_size": 3.2, "mean_absolute_difference_in_changes_between_members_as_percent_of_their_mean_size": 6.9}, "LDA against r²SCAN": {"on_each_member's_sign": {"agree": 3, "disagree": 0}, "on_each_pair's_order": {"agree": 2, "disagree": 0, "too_close_to_tell": 1}, "mean_difference": 0.048, "mean_absolute_difference_as_percent_of_the_mean_size": 18.3, "mean_absolute_difference_in_changes_between_members_as_percent_of_their_mean_size": 19.1}}}]}